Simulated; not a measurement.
{"material": "K₀.₅Ag₀.₅TaO₃/KTa₀.₅Nb₀.₅O₃ on K₀.₅Ag₀.₅TaO₃(001)", "family": "junctions of perovskite oxides", "design": {"substrate": "K0.5Ag0.5TaO3", "face": "001", "first": "K0.5Ag0.5TaO3", "second": "KTa0.5Nb0.5O3"}, "junction": "K₀.₅Ag₀.₅TaO₃/KTa₀.₅Nb₀.₅O₃ on K₀.₅Ag₀.₅TaO₃(001)", "structure": "perovskite", "substrate": "K₀.₅Ag₀.₅TaO₃", "face": "(001)", "method": {"program": "dft", "version": "0.2.0 for most permittivities and relaxations of superlattices", "settings": "PAW at 520 eV. Each layer is relaxed in r²SCAN as a strained bulk crystal. Its band edges are those of a dielectric-dependent hybrid, which is PBE0 with its share of exact exchange set once to the inverse of the layer's electronic permittivity in r²SCAN. r²SCAN adds the shifts from a finer k-mesh and from spin–orbit coupling. The potentials at the atoms of an r²SCAN superlattice line up the two layers, whose middles are held while the interfaces relax, and the barriers are the mean of its two interfaces'."}, "check_against_measurements": {"summary": "The barrier for holes was compared with five measured junctions (Schafranek et al., 2011; Treske et al., 2015; Baniecki et al., 2017; Kim et al., 2019; Hoffmann et al., 2026), which are too few for a verdict. Two of the five are photoemission values that their authors think 0.3 and 0.4 eV too small, and two more junctions were left out since laboratories disagree. Its mean error was 0.58 eV in a value, more than the measured values' mean size of 0.34 eV, and 0.43 eV in a change between two junctions, which beats predicting no change (0.73 eV) only through one of the five. Two barriers calculated as 1.1 eV were measured as 0.16 and 0.30 eV, and one calculated as −0.54 eV as 0.15 eV. HSE06, which hadn't been chosen beforehand, did better on the same five, with 0.37 eV in a value and 0.16 eV in a change. The barrier for electrons did worse than predicting no change, with a mean error of 1.2 eV on six junctions, whose values were derived from valence offsets and gaps, or from tunnelling fits that their authors call underestimates (Kim et al., 2017 and 2019; Cho et al., 2021). Alloys and the gaps are unchecked.", "properties": {"barrier for holes": {"bar": "missed, with too few cases, an error in a change of 0.43 eV, against a bar of 0.35 and 0.73 for predicting no change, and an error in a value of 0.58 eV, against a bar of 0.17", "least_change_taken_as_resolved": "0.75 eV"}}, "failed": {"barrier for electrons": "an error in a change of 0.83 eV, against a bar of 0.13 and 0.27 for predicting no change"}}, "warnings": "An alloy is one small ordered cell, the interfaces are undoped, and the atoms don't vibrate. Whether a layer could be grown, or would relax its strain, separate or take another structure, is untested. Each bulk layer keeps a centre of inversion, so a ferroelectric is calculated unpolarised. The superlattice's free planes can polarise. In five junctions with a titanate, barring their moves in the plane changed the r²SCAN line-up by up to 0.05 eV. Relaxed in the DFT code's r²SCAN, eleven alloys' lattice constants lay from 0.1% below to 0.8% above the interpolated ones, so an alloy's strains can be out by that much. Two B cations in equal amounts are in rock-salt order, whose gap may be far from a random alloy's. The layers share an AO plane at one interface and a BO₂ plane at the other, and the barriers are the mean of the two. Those planes leave no charge even where the cations' valences differ, so any electron gas is left out.", "definitions": "The barrier for electrons is the second layer's conduction edge less the first's, and that for holes is the first's valence edge less the second's. Of the four methods, the last is the result, and the only one that the check against measurements speaks of. The substrate only sets the lattice in the plane. Strain is positive under tension, against a lattice that in an alloy is interpolated linearly between calculated ones.", "barriers_from_the_first_layer_into_the_second_eV": {"r²SCAN": {"electrons": -0.488, "holes": 0.197}, "HSE06": {"electrons": -0.54, "holes": 0.198}, "dielectric-dependent hybrid": {"electrons": -0.529, "holes": 0.209}, "that hybrid with spin–orbit coupling": {"electrons": -0.467, "holes": 0.215}}, "calculated_alignment": "staggered (type II)", "layers": [{"material": "K₀.₅Ag₀.₅TaO₃", "is_an_ordered_model_of_an_alloy": true, "strains_along_the_cell_vectors_in_the_plane_percent": [0.0, 0.0], "principal_strains_in_the_plane_percent": [0.0, 0.0], "strain_along_the_growth_percent": 0.54, "mean_bonds_A": {"Ta–O": 1.983}, "mean_B_O_B_angles_degrees": {"in the plane": 179.8, "across the plane": 179.8}, "electronic_permittivity_r2scan": 5.31, "share_of_exact_exchange": 0.188, "orbitals_of_the_edges_r2scan": {"valence": {"O 2p": 0.82, "Ag 4d": 0.178}, "conduction": {"Ta 5d": 1.0}}, "gap_eV": {"r²SCAN": 2.558, "HSE06": 3.53, "dielectric-dependent hybrid": 3.735, "that hybrid with spin–orbit coupling": 3.584}, "structure_before_relaxing_A": {"symbols": ["O", "O", "O", "O", "O", "O", "O", "O", "O", "O", "O", "O", "Ta", "Ta", "Ta", "Ta", "K", "Ag", "K", "Ag"], "cell": [[5.598, 0.0, 0.0], [0.0, 5.598, 0.0], [0.0, 0.0, 7.917]], "positions": [[1.25955, 1.53945, -0.197919], [4.05855, 1.25955, 0.197919], [1.53945, 4.33845, -0.197919], [4.33845, 4.05855, 0.197919], [0.279908, 0.0, 1.97925], [2.519092, 2.799, 1.97925], [1.25955, 1.53945, 4.156419], [4.05855, 1.25955, 3.760581], [1.53945, 4.33845, 4.156419], [4.33845, 4.05855, 3.760581], [-0.279908, 0.0, 5.93775], [3.078908, 2.799, 5.93775], [0.0, 0.0, 0.0], [2.799, 2.799, 0.0], [0.0, 0.0, 3.9585], [2.799, 2.799, 3.9585], [2.799, 0.0, 1.97925], [0.0, 2.799, 1.97925], [2.799, 0.0, 5.93775], [0.0, 2.799, 5.93775]]}, "structure_after_relaxing_A": {"symbols": ["O", "O", "O", "O", "O", "O", "O", "O", "O", "O", "O", "O", "Ta", "Ta", "Ta", "Ta", "K", "Ag", "K", "Ag"], "cell": [[5.598, 0.0, 0.0], [0.0, 5.598, 0.0], [0.0, 0.0, 7.959881]], "positions": [[1.400765, 1.398228, 7.957234], [4.196732, 1.397726, -3.3e-05], [1.401268, 4.200274, 7.959914], [4.197235, 4.199772, 0.002647], [0.00146, 0.002152, 1.98997], [2.796919, 2.797313, 1.98997], [1.400765, 1.398228, 3.982587], [4.196732, 1.397726, 3.979973], [1.401268, 4.200274, 3.979908], [4.197235, 4.199772, 3.977294], [5.59654, -0.002152, 5.969911], [2.801081, 2.800687, 5.969911], [-0.0, -0.0, -0.0], [2.799, 2.799, 0.0], [-0.0, -0.0, 3.979941], [2.799, 2.799, 3.979941], [2.79897, -4.2e-05, 1.98997], [1.6e-05, 2.798903, 1.98997], [2.79903, 4.2e-05, 5.969911], [-1.6e-05, 2.799097, 5.969911]]}}, {"material": "KTa₀.₅Nb₀.₅O₃", "is_an_ordered_model_of_an_alloy": true, "strains_along_the_cell_vectors_in_the_plane_percent": [-0.87, -0.87], "principal_strains_in_the_plane_percent": [-0.87, -0.87], "strain_along_the_growth_percent": 0.34, "mean_bonds_A": {"Ta–O": 1.986, "Nb–O": 1.988}, "mean_B_O_B_angles_degrees": {"in the plane": 180.0, "across the plane": 180.0}, "electronic_permittivity_r2scan": 5.27, "share_of_exact_exchange": 0.19, "orbitals_of_the_edges_r2scan": {"valence": {"O 2p": 1.0}, "conduction": {"Ta 5d": 0.426, "Nb 4d": 0.569}}, "gap_eV": {"r²SCAN": 2.267, "HSE06": 3.187, "dielectric-dependent hybrid": 3.416, "that hybrid with spin–orbit coupling": 3.332}, "structure_before_relaxing_A": {"symbols": ["O", "O", "O", "O", "O", "O", "O", "O", "O", "O", "O", "O", "Ta", "Nb", "Nb", "Ta", "K", "K", "K", "K"], "cell": [[5.598, 0.0, 0.0], [0.0, 5.598, 0.0], [0.0, 0.0, 8.027868]], "positions": [[1.25955, 1.53945, -0.200698], [4.05855, 1.25955, 0.200698], [1.53945, 4.33845, -0.200698], [4.33845, 4.05855, 0.200698], [0.279898, 0.0, 2.006967], [2.519102, 2.799, 2.006967], [1.25955, 1.53945, 4.214632], [4.05855, 1.25955, 3.813236], [1.53945, 4.33845, 4.214632], [4.33845, 4.05855, 3.813236], [-0.279898, 0.0, 6.020901], [3.078898, 2.799, 6.020901], [0.0, 0.0, 0.0], [2.799, 2.799, 0.0], [0.0, 0.0, 4.013934], [2.799, 2.799, 4.013934], [2.799, 0.0, 2.006967], [0.0, 2.799, 2.006967], [2.799, 0.0, 6.020901], [0.0, 2.799, 6.020901]]}, "structure_after_relaxing_A": {"symbols": ["O", "O", "O", "O", "O", "O", "O", "O", "O", "O", "O", "O", "Ta", "Nb", "Nb", "Ta", "K", "K", "K", "K"], "cell": [[5.598, 0.0, 0.0], [0.0, 5.598, 0.0], [0.000109, 0.0, 8.012797]], "positions": [[1.399337, 1.399423, 8.012725], [4.198598, 1.399254, 7e-05], [1.399511, 4.198746, 8.012727], [4.198772, 4.198577, 7.2e-05], [0.000104, 0.000139, 2.000002], [2.79895, 2.799139, 2.006397], [1.399652, 1.399746, 4.006469], [4.198282, 1.399577, 4.006326], [1.399827, 4.198423, 4.006471], [4.198457, 4.198254, 4.006328], [5.598005, -0.000139, 6.012795], [2.799159, 2.798861, 6.0064], [0.0, -0.0, 0.0], [2.799, 2.799, -0.0], [5.4e-05, -0.0, 4.006398], [2.799054, 2.799, 4.006398], [2.799045, 6.7e-05, 2.003171], [9e-06, 2.799067, 2.003227], [2.799064, -6.7e-05, 6.009625], [0.0001, 2.798933, 6.00957]]}}], "superlattice": {"thicknesses_A": {"K₀.₅Ag₀.₅TaO₃": 21.9, "KTa₀.₅Nb₀.₅O₃": 26.0}, "atoms_held": [1, 3, 6, 8, 11, 14, 17, 20, 23, 26, 29, 31, 34, 36, 39, 42, 45, 48, 51, 53, 56, 59, 63, 66, 70, 73, 76, 79, 82, 85, 89, 92, 95, 98, 102, 105, 108, 111, 115, 118], "structure_before_relaxing_A": {"symbols": ["O", "O", "O", "O", "O", "O", "O", "O", "O", "O", "O", "O", "O", "O", "O", "O", "O", "O", "O", "O", "O", "O", "O", "O", "O", "O", "O", "O", "O", "O", "O", "O", "O", "Ta", "Ta", "Ta", "Ta", "Ta", "Ta", "Ta", "Ta", "Ta", "Ta", "Ta", "K", "K", "K", "Ag", "Ag", "Ag", "K", "K", "Ag", "Ag", "Ag", "O", "O", "O", "O", "O", "O", "O", "O", "O", "O", "O", "O", "O", "O", "O", "O", "O", "O", "O", "O", "O", "O", "O", "O", "O", "O", "O", "O", "O", "O", "O", "O", "O", "O", "O", "O", "O", "O", "O", "Ta", "Ta", "Ta", "Nb", "Nb", "Nb", "Nb", "Nb", "Nb", "Nb", "Ta", "Ta", "Ta", "K", "K", "K", "K", "K", "K", "K", "K", "K", "K", "K", "K", "K"], "cell": [[5.598, 0.0, 0.0], [0.0, 5.598, 0.0], [0.000354, 0.0, 47.931263]], "positions": [[1.401119, 1.398228, 47.928616], [1.400765, 1.398228, 7.957234], [1.400765, 1.398228, 15.917115], [4.196732, 1.397726, 7.959848], [4.196732, 1.397726, 15.919729], [1.401268, 4.200274, 3.3e-05], [1.401268, 4.200274, 7.959914], [1.401268, 4.200274, 15.919795], [4.197235, 4.199772, 7.962528], [4.197235, 4.199772, 15.922409], [0.00146, 0.002152, 1.98997], [0.00146, 0.002152, 9.949851], [0.00146, 0.002152, 17.909732], [2.796919, 2.797313, 1.98997], [2.796919, 2.797313, 9.949851], [2.796919, 2.797313, 17.909732], [1.400765, 1.398228, 3.982587], [1.400765, 1.398228, 11.942468], [1.400765, 1.398228, 19.902349], [4.196732, 1.397726, 3.979973], [4.196732, 1.397726, 11.939854], [4.196732, 1.397726, 19.899735], [1.401268, 4.200274, 3.979908], [1.401268, 4.200274, 11.939789], [1.401268, 4.200274, 19.89967], [4.197235, 4.199772, 3.977294], [4.197235, 4.199772, 11.937175], [4.197235, 4.199772, 19.897056], [5.59654, 5.595848, 5.969911], [5.59654, 5.595848, 13.929792], [2.801081, 2.800687, 5.969911], [2.801081, 2.800687, 13.929792], [2.801081, 2.800687, 21.889673], [-0.0, -0.0, -0.0], [5.598, -0.0, 7.959881], [5.598, -0.0, 15.919762], [2.799, 2.799, 7.959881], [2.799, 2.799, 15.919762], [5.598, -0.0, 3.979941], [5.598, -0.0, 11.939822], [5.598, -0.0, 19.899703], [2.799, 2.799, 3.979941], [2.799, 2.799, 11.939822], [2.799, 2.799, 19.899703], [2.79897, 5.597958, 1.98997], [2.79897, 5.597958, 9.949851], [2.79897, 5.597958, 17.909732], [1.6e-05, 2.798903, 1.98997], [5.598016, 2.798903, 9.949851], [5.598016, 2.798903, 17.909732], [2.79903, 4.2e-05, 5.969911], [2.79903, 4.2e-05, 13.929792], [5.597984, 2.799097, 5.969911], [5.597984, 2.799097, 13.929792], [5.597984, 2.799097, 21.889673], [1.399255, 1.399423, 23.8928], [1.399364, 1.399423, 31.905597], [1.399473, 1.399423, 39.918394], [4.198625, 1.399254, 23.892942], [4.198734, 1.399254, 31.905739], [4.198843, 1.399254, 39.918536], [4.198598, 1.399254, 7e-05], [1.399429, 4.198746, 23.892802], [1.399538, 4.198746, 31.905599], [1.399647, 4.198746, 39.918396], [4.198799, 4.198577, 23.892944], [4.198908, 4.198577, 31.905741], [4.199017, 4.198577, 39.918538], [4.198772, 4.198577, 7.2e-05], [5.598131, 0.000139, 25.892874], [5.59824, 0.000139, 33.905671], [0.000349, 0.000139, 41.918468], [2.798977, 2.799139, 25.899269], [2.799086, 2.799139, 33.912066], [2.799195, 2.799139, 41.924863], [1.399679, 1.399746, 27.899341], [1.399788, 1.399746, 35.912138], [1.399897, 1.399746, 43.924935], [4.198309, 1.399577, 27.899198], [4.198418, 1.399577, 35.911995], [4.198527, 1.399577, 43.924792], [1.399854, 4.198423, 27.899343], [1.399963, 4.198423, 35.91214], [1.400072, 4.198423, 43.924937], [4.198484, 4.198254, 27.8992], [4.198593, 4.198254, 35.911997], [4.198702, 4.198254, 43.924794], [5.597923, 5.597861, 21.89287], [5.598032, 5.597861, 29.905667], [5.598141, 5.597861, 37.918464], [5.59825, 5.597861, 45.931261], [2.799186, 2.798861, 29.899272], [2.799295, 2.798861, 37.912069], [2.799404, 2.798861, 45.924866], [5.598027, -0.0, 23.892872], [5.598136, -0.0, 31.905669], [5.598245, -0.0, 39.918466], [2.799027, 2.799, 23.892872], [2.799136, 2.799, 31.905669], [2.799245, 2.799, 39.918466], [2.799, 2.799, 0.0], [5.598081, -0.0, 27.89927], [5.59819, -0.0, 35.912067], [5.598299, -0.0, 43.924864], [2.799081, 2.799, 27.89927], [2.79919, 2.799, 35.912067], [2.799299, 2.799, 43.924864], [2.799072, 6.7e-05, 25.896043], [2.799181, 6.7e-05, 33.90884], [2.79929, 6.7e-05, 41.921637], [5.598036, 2.799067, 25.896099], [5.598145, 2.799067, 33.908896], [5.598254, 2.799067, 41.921693], [2.798982, 5.597933, 21.8897], [2.799091, 5.597933, 29.902497], [2.7992, 5.597933, 37.915294], [2.799309, 5.597933, 45.928091], [5.598127, 2.798933, 29.902442], [5.598236, 2.798933, 37.915239], [0.000345, 2.798933, 45.928036]]}, "structure_after_relaxing_A": {"symbols": ["O", "O", "O", "O", "O", "O", "O", "O", "O", "O", "O", "O", "O", "O", "O", "O", "O", "O", "O", "O", "O", "O", "O", "O", "O", "O", "O", "O", "O", "O", "O", "O", "O", "Ta", "Ta", "Ta", "Ta", "Ta", "Ta", "Ta", "Ta", "Ta", "Ta", "Ta", "K", "K", "K", "Ag", "Ag", "Ag", "K", "K", "Ag", "Ag", "Ag", "O", "O", "O", "O", "O", "O", "O", "O", "O", "O", "O", "O", "O", "O", "O", "O", "O", "O", "O", "O", "O", "O", "O", "O", "O", "O", "O", "O", "O", "O", "O", "O", "O", "O", "O", "O", "O", "O", "O", "Ta", "Ta", "Ta", "Nb", "Nb", "Nb", "Nb", "Nb", "Nb", "Nb", "Ta", "Ta", "Ta", "K", "K", "K", "K", "K", "K", "K", "K", "K", "K", "K", "K", "K"], "cell": [[5.598, 0.0, 0.0], [0.0, 5.598, 0.0], [0.000354, 0.0, 47.931263]], "positions": [[1.400545, 1.398457, 47.926459], [1.400765, 1.398228, 7.957234], [1.40039, 1.398696, 15.917909], [4.196732, 1.397726, 7.959848], [4.197279, 1.398182, 15.920207], [1.400266, 4.199783, -0.003207], [1.401268, 4.200274, 7.959914], [1.40089, 4.199883, 15.920472], [4.197235, 4.199772, 7.962528], [4.197791, 4.199385, 15.922785], [0.001213, 0.001543, 1.989173], [0.00146, 0.002152, 9.949851], [0.001273, 0.001992, 17.912177], [2.797668, 2.798183, 1.99148], [2.796919, 2.797313, 9.949851], [2.797276, 2.797733, 17.911475], [1.400667, 1.398409, 3.981792], [1.400765, 1.398228, 11.942468], [1.400258, 1.397944, 19.90238], [4.196996, 1.397892, 3.979742], [4.196732, 1.397726, 11.939854], [4.196432, 1.397441, 19.90093], [1.401218, 4.200115, 3.979534], [1.401268, 4.200274, 11.939789], [1.400583, 4.200071, 19.900815], [4.197468, 4.199607, 3.977307], [4.197235, 4.199772, 11.937175], [4.19701, 4.199659, 19.899476], [5.596646, 5.59588, 5.969083], [5.59654, 5.595848, 13.929792], [2.800969, 2.80036, 5.970147], [2.801081, 2.800687, 13.929792], [2.799263, 2.799334, 21.892709], [0.00027, 0.000154, 0.000167], [5.598, 0.0, 7.959881], [5.598084, 3.1e-05, 15.921001], [2.799, 2.799, 7.959881], [2.799103, 2.799047, 15.920859], [5.598072, -3.6e-05, 3.979422], [5.598, 0.0, 11.939822], [5.597605, -0.000153, 19.902791], [2.799106, 2.799005, 3.980976], [2.799, 2.799, 11.939822], [2.798521, 2.798731, 19.902712], [2.798991, 5.598264, 1.984239], [2.79897, 5.597958, 9.949851], [2.799008, 5.597905, 17.911371], [0.000567, 2.798427, 1.984347], [5.598016, 2.798903, 9.949851], [5.598074, 2.798852, 17.914986], [2.799019, -7.2e-05, 5.969133], [2.79903, 4.2e-05, 13.929792], [5.598093, 2.798935, 5.968438], [5.597984, 2.799097, 13.929792], [5.596901, 2.798544, 21.893189], [1.399809, 1.398404, 23.892184], [1.399364, 1.399423, 31.905597], [1.399526, 1.399317, 39.918419], [4.197508, 1.398213, 23.892993], [4.198734, 1.399254, 31.905739], [4.19892, 1.399202, 39.918602], [4.198893, 1.398673, -0.003102], [1.399829, 4.199737, 23.892931], [1.399538, 4.198746, 31.905599], [1.399671, 4.198752, 39.918447], [4.197567, 4.199853, 23.894106], [4.198908, 4.198577, 31.905741], [4.198969, 4.198687, 39.918534], [4.199112, 4.199296, -0.002647], [5.598328, 0.00035, 25.88865], [5.59824, 0.000139, 33.905671], [0.000466, -5.9e-05, 41.918237], [2.799068, 2.799211, 25.896404], [2.799086, 2.799139, 33.912066], [2.799315, 2.798859, 41.924574], [1.399415, 1.400364, 27.896974], [1.399788, 1.399746, 35.912138], [1.399645, 1.399968, 43.925133], [4.198943, 1.400173, 27.896705], [4.198418, 1.399577, 35.911995], [4.19896, 1.399818, 43.92502], [1.399536, 4.198224, 27.896839], [1.399963, 4.198423, 35.91214], [1.399775, 4.198083, 43.925085], [4.199129, 4.198099, 27.896795], [4.198593, 4.198254, 35.911997], [4.199106, 4.197953, 43.924697], [5.596709, 5.596764, 21.895132], [5.598154, 5.598175, 29.904428], [5.598141, 5.597861, 37.918464], [5.597883, 5.597616, 45.930956], [2.799318, 2.7992, 29.897869], [2.799295, 2.798861, 37.912069], [2.799739, 2.799406, 45.92385], [5.597641, -3.5e-05, 23.887777], [5.598136, 0.0, 31.905669], [5.598281, -3.7e-05, 39.918611], [2.798783, 2.79908, 23.888121], [2.799136, 2.799, 31.905669], [2.799282, 2.798961, 39.918588], [2.798992, 2.79893, 0.000862], [5.598266, 0.000232, 27.897087], [5.59819, 0.0, 35.912067], [5.598362, -5.4e-05, 43.924727], [2.79927, 2.799231, 27.897282], [2.79919, 2.799, 35.912067], [2.799387, 2.798975, 43.924682], [2.798951, 0.00026, 25.896437], [2.799181, 6.7e-05, 33.90884], [2.799352, -5.1e-05, 41.921748], [5.598115, 2.79908, 25.889865], [5.598145, 2.799067, 33.908896], [5.598355, 2.79892, 41.921652], [2.798301, 5.597492, 21.89671], [2.799218, 5.59815, 29.901599], [2.7992, 5.597933, 37.915294], [2.79909, 5.598188, 45.926069], [5.598231, 2.799154, 29.901673], [5.598236, 2.798933, 37.915239], [0.000411, 2.798832, 45.931029]]}}, "run_times": ["r²SCAN relaxation of a strained layer in the DFT code, 4 runs (20 atoms): 24 to 40 s each on 16 vCPUs (AMD EPYC).", "r²SCAN bands and permittivity of a strained layer in the DFT code, 2 runs (20 atoms): 139 to 146 s each on 16 vCPUs (Intel Xeon).", "r²SCAN, HSE06, dielectric-dependent hybrid and spin–orbit levels of a strained layer in the DFT code, 2 runs (20 atoms): 113 to 121 s each on 16 vCPUs (AMD EPYC).", "r²SCAN relaxation of the superlattice (120 atoms): 320 s on 16 vCPUs (Intel Xeon)."]}